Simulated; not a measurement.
{"formula": "La2Pd5Si", "space_group": "I4mm", "property": "plasma frequency and Fermi velocity", "method": {"name": "r²SCAN", "program": "The DFT code and BoltzTraP2 26.3.1", "known_error": "In our tests on 28 metals, its plasma frequencies missed the measured ones by 13% in the median and were mostly too high, most of all in the magnets Fe and FeSn, at 1.7 and 2.6 times the measured."}, "notes": ["BoltzTraP2 interpolated the bands from 1992 irreducible k-points. The sums over the Fermi surface are at 300 K, without spin–orbit coupling. The plasma frequency is Drude's, unscreened. All electrons are taken to have one mean free path λ, which isn't calculated. Correlations that make electrons heavier are left out."], "caution": "Some of these results are doubtful; see the notes after them.", "structure": {"cell": {"a": 6.108, "c": 8.905}, "sites": [["La", "4b", 0, 0.5, 0], ["Pd", "2a", 0, 0, 0.0325], ["Pd", "8c", 0.2273, 0.2273, 0.2528], ["Si", "2a", 0, 0, 0.7622]], "relaxed_in": "r²SCAN", "starting_structure": "a calculated one from the Alexandria database"}, "values": {"plasma_frequency_eV": 1.29, "rms_fermi_velocity_1e5_m_per_s": 3.68, "resistivity_times_mean_free_path_1e-16_ohm_m2": 132, "lowest_plasma_frequency_eV": 0.98, "highest_plasma_frequency_eV": 1.41, "resistivity_times_mean_free_path_along_best_axis_1e-16_ohm_m2": 114, "resistivity_times_mean_free_path_along_worst_axis_1e-16_ohm_m2": 192}, "ground_state": {"method": "r²SCAN", "program": "dft", "energy_above_hull_meV_per_atom": 78, "magnetic_order": "none"}, "notes_on_the_results": {"notes": ["The plasma frequency is 1.41 eV in the ab plane and 0.98 along c, with a root mean square of 1.29. On their own k-mesh, these sums have 0.097 states per eV and atom at the Fermi level.", "The resistivity times λ is 114 × 10⁻¹⁶ Ω m² in the ab plane and 192 along c, with a harmonic mean of 132.", "In this method it has few carriers, whose number rests on a slight overlap of the bands, so these figures are only rough."]}, "run_times": {"this_property": ["r²SCAN single point with band energies, 2 runs (8 atoms, 7×7×7 k-mesh): 28 s (bands at 50 k-points) and 41 s (bands at 126 k-points) on 4 vCPUs (Intel Xeon).", "r²SCAN single point with band energies, 8 runs (8 atoms, 7×7×7 k-mesh): from 13 s (bands at 288 k-points) to 43 s (bands at 996 k-points) on 16 vCPUs, summing to 3.2 min.", "BoltzTraP2, band interpolation and Boltzmann transport, 5 runs (8 atoms, 3 bands): from 5 s (50 irreducible k-points) to 42 s (1,992 irreducible k-points) on 4 vCPUs (AMD EPYC), summing to 71 s.", "Together these used 60 vCPU-minutes."]}}